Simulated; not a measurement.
{"formula": "Ca2AgGa5", "space_group": "Cmcm", "property": "plasma frequency and Fermi velocity", "method": {"name": "r²SCAN", "program": "The DFT code and BoltzTraP2 26.3.1", "known_error": "In our tests on 28 metals, its plasma frequencies missed the measured ones by 13% in the median and were mostly too high, most of all in the magnets Fe and FeSn, at 1.7 and 2.6 times the measured."}, "notes": ["BoltzTraP2 interpolated the bands from 2016 irreducible k-points. The sums over the Fermi surface are at 300 K, without spin–orbit coupling. The plasma frequency is Drude's, unscreened. All electrons are taken to have one mean free path λ, which isn't calculated. Correlations that make electrons heavier are left out."], "values": {"plasma_frequency_eV": 3.84, "rms_fermi_velocity_1e5_m_per_s": 5.8, "resistivity_times_mean_free_path_1e-16_ohm_m2": 20.7, "lowest_plasma_frequency_eV": 2.62, "highest_plasma_frequency_eV": 4.75, "resistivity_times_mean_free_path_along_best_axis_1e-16_ohm_m2": 13.8, "resistivity_times_mean_free_path_along_worst_axis_1e-16_ohm_m2": 41.1}, "structure": {"cell": {"a": 4.269, "b": 16.785, "c": 9.169}, "sites": [["Ca", "4a", 0, 0, 0], ["Ca", "4c", 0, 0.1981, 0.25], ["Ag", "4c", 0, 0.553, 0.25], ["Ga", "4c", 0, 0.4016, 0.25], ["Ga", "8f", 0, 0.1927, 0.6065], ["Ga", "8f", 0, 0.3531, 0.524]], "relaxed_in": "r²SCAN", "starting_structure": "a calculated one from the Alexandria database"}, "ground_state": {"method": "r²SCAN", "program": "dft", "energy_above_hull_meV_per_atom": 51, "magnetic_order": "none"}, "notes_on_the_results": {"notes": ["The plasma frequency is 4.75 eV along a, 3.86 along c and 2.62 along b, with a root mean square of 3.84. On their own k-mesh, these sums have 0.35 states per eV and atom at the Fermi level.", "The resistivity times λ is 13.8 × 10⁻¹⁶ Ω m² along a, 20.8 along c and 41.1 along b, with a harmonic mean of 20.7."]}, "run_times": {"this_property": ["r²SCAN single point with band energies, 10 runs (16 atoms, 160 k-points): from 14 s (bands at 120 k-points) to 1.8 min (bands at 770 k-points) on 16 vCPUs, summing to 9.2 min.", "BoltzTraP2, band interpolation and Boltzmann transport, 5 runs (16 atoms): from 3 s (6 bands, 64 irreducible k-points) to 21 s (9 bands, 2,016 irreducible k-points) on 4 vCPUs (Intel Xeon), summing to 38 s.", "Together these used 2.5 vCPU-hours."]}}